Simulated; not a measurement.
{"formula": "SnVBr4", "space_group": "P2/m", "property": "relaxed structure and formation energy", "method": {"name": "r²SCAN+U+rVV10 (U = 1 eV on V)", "program": "dft", "known_error": "On oxides and halides with a U in our tests, it missed measured formation enthalpies by 0.03 eV per atom and volumes by 2% on average. Its competing phases and elements may have used any of our builds. Put on one zero, their energies agreed within 0.13 meV per atom in nine of ten, but about one magnetic run in fifty ended in another state."}, "notes": ["A learned potential took the relaxation's first steps, and DFT finished it. No distortion of lower symmetry was looked for, except any that an order of spins or orbitals brings, so the crystal may be unstable against one.", "The values with spin–orbit coupling rest on a further run, with no atom moved and the spins started along c. All the others leave it out.", "The hull is built from a list of measured and predicted phases of these elements, in the same method. Most of those were relaxed by a learned potential and then loosely by DFT, which in a few left the potential's cell as it was.", "The energies of the metals with a U, and of O₂, F₂ and Cl₂, each have a shift that is fitted to measured formation enthalpies.", "A label such as Br1 counts that element's sites, in the structure's order.", "Our list of phases has no other structure of this formula, so none was compared.", "In our tests on five chlorides and bromides, the gap in r²SCAN with a U was up to 1.5 eV too narrow.", "r²SCAN+U+rVV10 can choose the wrong magnetic order, or give one to a crystal that really has none."], "caution": "Some of these results are doubtful; see the notes after them.", "structure": {"cell": {"a": 6.217, "b": 3.975, "c": 7.21, "beta": 91.92}, "sites": [["Sn", "1a", 0, 0, 0], ["V", "1f", 0, 0.5, 0.5], ["Br", "2m", 0.2377, 0, 0.3632], ["Br", "2n", 0.2632, 0.5, 0.8022]], "relaxed_in": "r²SCAN+U+rVV10 (U = 1 eV on V)", "before_relaxation": {"source": "a calculated one from the Open Quantum Materials Database", "space_group": "P2/m", "cell": {"a": 6.821, "b": 4.036, "c": 7.219, "beta": 91.69}, "sites": [["Sn", "1a", 0, 0, 0], ["V", "1f", 0, 0.5, 0.5], ["Br", "2m", 0.2138, 0, 0.3681], ["Br", "2n", 0.236, 0.5, 0.7991]]}}, "values": {"formation_energy_eV_per_atom": -0.967, "energy_above_hull_meV_per_atom": 53, "band_gap_eV": 2.1, "gap_is_direct": true, "least_direct_gap_eV": 2.1, "density_g_per_cm3": 4.56, "volume_Å3_per_atom": 29.68, "magnetic_order": "ferromagnetic", "kind_of_order_is_decided_in_this_method": false, "net_moment_μB_per_formula_unit": 3.0, "formation_energy_with_spin_orbit_eV_per_atom": -0.959, "band_gap_with_spin_orbit_eV": 2.06, "dimensions_of_bonding": 2, "is_polar": false, "nearest_neighbours_Å": {"V–Br": 2.68, "Sn–Br": 2.96}, "neighbours": {"Sn": "6 Br (2 at 2.96 and 4 at 2.97 Å) [SnBr₆ octahedron, angles 81 to 99°]", "V": "6 Br at 2.68 Å [VBr₆ octahedron, angles 84 to 96°]", "Br1": "2 V at 2.68 Å (96° apart) and 1 Sn at 2.96 Å", "Br2": "1 V at 2.68 Å and 2 Sn at 2.97 Å"}, "shortest_distances_of_other_pairs_Å": {"Sn–Sn": 3.97, "V–V": 3.97}, "lowest_mixture_of_other_formulas": [{"formula": "SnBr2", "space_group": "Pnma", "share_of_atoms": 0.5, "formation_energy_eV_per_atom": -0.832, "structure_is_from": "the Materials Project"}, {"formula": "VBr2", "space_group": "P-3m1", "share_of_atoms": 0.5, "formation_energy_eV_per_atom": -1.209, "structure_is_from": "the Materials Project"}], "energy_above_that_mixture_meV_per_atom": 53}, "notes_on_the_results": {"notes": ["Another state ties with parallel spins, which are shown by convention.", "Through its 6 Br, Sn shares edges with 2 Sn and 4 V. Through its 6 Br, V shares edges with 4 Sn and 2 V.", "The strongest bonds, judged by their lengths, form layers, and the shortest contact between those is Br–Br at 3.76 Å.", "The formation energy is relative to grey Sn, V's fitted energy and solid Br₂.", "The magnetic order is undecided, since the lowest states are too close to rank with confidence.", "The gap depends on the order: in r²SCAN+U+rVV10 and on the same k-points, another state, with opposed spins and no net moment, has a gap that is 0.18 eV wider.", "Occupations of the d shells' natural orbitals, out of 1 for each spin, with U = 1 eV on V: V, majority 0.99 × 3, 0.17, 0.16 and minority 0.12 × 2, 0.03 × 3.", "The band gap is direct, at the zone-boundary point k = (0.5, 0, 0). Both edges of the gap belong to the majority spin. Here k is in the reciprocal axes of the conventional cell."]}, "run_times": {"relaxation_and_ground_state": ["The learned potential PET-OMat, first guess at the structure, which DFT may not use (6 atoms): 10 s on 4 vCPUs (AMD EPYC).", "r²SCAN+U+rVV10 single point, 20 runs: from 8 s (6 atoms, 40 k-points, light settings) to 15 s (6 atoms, 100 k-points, spin-polarised, light settings) on 4 vCPUs (Intel Xeon), summing to 4.1 min.", "r²SCAN+U+rVV10 single point, 6 runs (spin-polarised, light settings): from 5 s (12 atoms, 48 k-points) to 14 s (24 atoms, 15 k-points) on 16 vCPUs (Intel Xeon), summing to 59 s.", "r²SCAN+U+rVV10 relaxation, 5 runs (spin-polarised): from 8 s (6 atoms, 48 k-points, 2 steps) to 19 s (12 atoms, 112 k-points, 2 steps) on 16 vCPUs (Intel Xeon), summing to 70 s.", "r²SCAN+U+rVV10 single point with band energies, 3 runs (6 atoms, 224 k-points, spin-polarised): from 11 s (bands at 117 k-points) to 14 s (bands at 10 k-points) on 16 vCPUs (Intel Xeon), summing to 37 s.", "r²SCAN+U+rVV10 single point with band energies (6 atoms, 40 k-points, bands at 17 k-points, spin-polarised): 10 s on 4 vCPUs (Intel Xeon).", "r²SCAN+U+rVV10+SOC single point with band energies (6 atoms, 40 k-points, bands at 17 k-points): 10 s on 16 vCPUs (Intel Xeon).", "Together these used 65 vCPU-minutes."]}}